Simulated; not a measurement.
{"formula": "TbTaO4", "space_group": "P2/c", "property": "electronic permittivity and Born charges", "method": {"name": "HSE06 perturbation theory, with the ions held, on the structure from r²SCAN", "program": "our DFT code", "known_error": "In our tests of HSE06 on 19 crystals without moments, the electronic permittivity was typically 2% from the measured one, and at worst 35% too low, but no tested crystal had 4f in the core."}, "notes": ["The indices and the reflectance, at normal incidence, hold well below the gap and above the vibrations, and the polarisability is by Clausius and Mossotti's relation. A single permittivity is a mean over directions, and the single index and the reflectance follow from the mean electronic permittivity. The principal indices are listed lowest first, and the birefringence is their spread.", "Tensors have x along a and y in the plane of a and b, and a Born tensor is that of the atom at its site's listed position, with a row for each direction of the field. An element's sites are numbered in the structure's order.", "The structure's stability wasn't tested in HSE06.", "The values leave out spin–orbit coupling.", "The remaining notes are on the crystal's structure and ground state.", "Tb is calculated as trivalent, with its 4f electrons held in the core, so their moment and levels are left out. Its PAW file is pslibrary's, regenerated with an added f projector that was set by agreement with VASP.", "Tb's filled 4f level can really lie above the anions' bands, and narrow the gap greatly.", "The gap in r²SCAN is usually too narrow, unless a real 4f level lies inside it.", "The ground state's values with spin–orbit coupling are our DFT code's without it, plus the changes that VASP finds in r²SCAN, since our DFT code can't add it with our PAW files that hold 4f electrons in the core."], "structure": {"cell": {"a": 5.13, "b": 5.462, "c": 5.323, "beta": 96.57}, "sites": [["Tb", "2e", 0, 0.2352, 0.25], ["Ta", "2f", 0.5, 0.6945, 0.25], ["O", "4g", 0.252, 0.0838, 0.6008], ["O", "4g", 0.2684, 0.4381, 0.9902]], "relaxed_in": "r²SCAN", "starting_structure": "a calculated one from the Materials Project"}, "values": {"electronic_permittivity": 4.11, "refractive_index": 2.03, "principal_refractive_indices": [1.993, 2.006, 2.084], "birefringence": 0.091, "reflectance_below_the_gap": 0.115, "electronic_polarisability_Å3_per_formula_unit": 9.01, "electronic_permittivity_tensor": [[4.24, 0, 0.16], [0, 4.02, 0], [0.16, 0, 4.07]], "born_charges_e": [{"site": "Tb", "mean": 4.18, "tensor": [[4.59, 0, 0.16], [0, 3.87, 0], [0.17, 0, 4.08]]}, {"site": "Ta", "mean": 5.52, "tensor": [[5.64, 0, 0.41], [0, 5.52, 0], [0.49, 0, 5.41]]}, {"site": "O1", "mean": -2.44, "tensor": [[-2.58, -1.08, -0.84], [-1.13, -2.59, -0.31], [-0.91, -0.31, -2.16]]}, {"site": "O2", "mean": -2.41, "tensor": [[-2.53, 0.1, 0.55], [0.03, -2.1, -0.51], [0.58, -0.49, -2.59]]}]}, "ground_state": {"method": "r²SCAN", "program": "our DFT code", "energy_above_hull_meV_per_atom": 0, "magnetic_order_without_4f_moments": "none"}, "notes_on_the_results": {"notes": ["The field's first k-mesh was too coarse, so HSE06's response is from a finer one."]}, "run_times": {"this_property": ["Our DFT code, HSE06 single point (12 atoms, 3×3×3 k-mesh): 26 s on 16 vCPUs (AMD EPYC).", "Our DFT code, HSE06 DFPT permittivity and Born charges with their ground state, 2 runs (12 atoms): 4.8 min (3×3×3 k-mesh) and 7.1 min (72 k-points) on 16 vCPUs (AMD EPYC).", "Together these used 3.3 vCPU-hours."]}}